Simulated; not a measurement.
{"formula": "Li2Cu2ThSe4", "space_group": "C2/m", "property": "effective masses", "method": {"name": "r²SCAN without spin–orbit coupling or phonons, as the bare bands' conductivity masses, averaged over each edge's carriers at 300 K", "program": "The DFT code and BoltzTraP2 26.3.1", "known_error": "We have no test on the bands of thorium, whose masses depend strongly on the functional."}, "notes": ["A carrier's mass is the harmonic mean over directions.", "The distance to the next band is the least at one k-point, among the states within 0.1 eV of the edge.", "In reality an actinide's 5f bands are much changed by spin–orbit coupling and by correlation, which are left out, so the figures for any edge that is made of them are only a rough guide.", "The remaining notes are on the crystal's structure and ground state.", "r²SCAN puts Cu's and Ag's filled d levels too high, so such a compound's gap is typically 0.6 to 1.1 eV too narrow, and can close."], "structure": {"cell": {"a": 14.744, "b": 3.994, "c": 7.853, "beta": 121.54}, "sites": [["Li", "4i", 0.1387, 0, 0.7035], ["Cu", "4i", 0.3181, 0, 0.6192], ["Th", "2a", 0, 0, 0], ["Se", "4i", 0.2306, 0, 0.2485], ["Se", "4i", 0.4907, 0, 0.2593]], "relaxed_in": "r²SCAN", "starting_structure": "a calculated one from the Alexandria database"}, "values": {"electron_mass_mₑ": 0.77, "electron_masses_by_direction_mₑ": {"along c": 0.43, "along b": 0.66, "normal to the bc plane": 22}, "electron_density_of_states_mass_mₑ": 1.6, "effective_density_of_conduction_states_at_300_K_per_cm3": 4.9e+19, "conduction_bottom_at": "Γ", "distance_to_the_next_conduction_band_eV": 0.96, "hole_mass_mₑ": 1.1, "hole_masses_by_direction_mₑ": {"along b": 0.4, "at 18° from the normal to the ab plane": 4.8, "at 18° from a": 30}, "hole_density_of_states_mass_mₑ": 3.1, "effective_density_of_valence_states_at_300_K_per_cm3": 1.3e+20, "valence_top_at": "Γ", "distance_to_the_next_valence_band_eV": 0.22}, "ground_state": {"method": "r²SCAN", "program": "dft", "energy_above_hull_meV_per_atom": 50, "magnetic_order": "none"}, "run_times": {"this_property": ["r²SCAN single point with band energies (9 atoms, 48 k-points, bands at 85 k-points): 29 s on 4 vCPUs (Intel Xeon).", "r²SCAN single point with band energies, 4 runs (9 atoms, 48 k-points): from 8 s (bands at 255 k-points) to 26 s (bands at 272 k-points) on 16 vCPUs, summing to 65 s.", "BoltzTraP2, band interpolation and Boltzmann transport (9 atoms, 4 bands, 580 irreducible k-points): 8 s on 4 vCPUs (Intel Xeon).", "Together these used 20 vCPU-minutes."]}}